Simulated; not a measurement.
{"material": "Rh(111) on MoB(110) (α-MoB structure)", "family": "metal films on ceramics with which they would react", "design": {"metal": "Rh(111)", "substrate": "MoB(110)"}, "interface": "Rh(111) on MoB(110) (α-MoB structure)", "metal_structure": "fcc", "model": "A clean film on a clean face, at 0 K. It is strained to a common cell with at least six of its atoms to a layer, and never to a smaller one or a multiple of that, even where the two lattices match, so it usually meets the face at many different sites. The work of adhesion is the work to part them, or twice the metal's surface energy if that is less. The contact angle follows from it by the Young–Dupré equation.", "method": "r²SCAN+rVV10 with PAW at 450 eV, in the DFT code. The learned potential PET-MAD searched for the face's reconstruction and the film's placing, and DFT relaxed the lowest that it found, with the ceramic's lower half held and the film's outer layers rigid. There is no dipole correction. Each material's crystal and surface energy, and an insulator's band edges, were calculated once beforehand, and aren't among this design's timed runs.", "check_against_measurements": {"summary": "This method failed its check. On 45 pairs that would react, changes in the work of adhesion were 1.3 J/m² from those of liquid drops, mostly read at second hand, where 0.45 was allowed and predicting none gives 0.94. Under half of the large changes had the right sign. The drops' works were divided by 0.78, for temperature. A real drop lies on the products of its reaction, while this film lies on the unreacted crystal. The angle was not scored, and the height and any barrier are unchecked.", "properties": {}}, "work_of_adhesion_J_per_m2": 4.64, "work_to_part_J_per_m2": 4.64, "work_to_part_before_sides_relax_J_per_m2": 5.83, "work_to_part_by_PET_MAD_J_per_m2": 3.94, "given_back_as_sides_relax_J_per_m2": {"film": 0.84, "ceramic": 0.35}, "contact_angle_degrees": 42, "metal_surface_energy_J_per_m2": 2.67, "ceramic_surface_energy_mean_of_both_faces_J_per_m2": 3.14, "first_layer_above_highest_ceramic_atom_angstrom": 1.67, "first_layer_to_nearest_ceramic_atom": {"Rh–Mo": {"least_angstrom": 2.53, "mean_angstrom": 2.72, "film_atoms": 12, "film_atoms_near_the_least": 10, "near_means_within_angstrom": 0.35}, "Rh–B": {"least_angstrom": 2.08, "mean_angstrom": 2.44, "film_atoms": 12, "film_atoms_near_the_least": 8, "near_means_within_angstrom": 0.35}}, "in_the_top_angstrom_of_a_cell_of_the_bare_face": "4 B and 2 Mo", "area_angstrom2": 74.5, "film_principal_strains": [0.0534, -0.0516], "angle_as_laid_between_film_shortest_in_plane_bond_and_face_shortest_repeat_degrees": 32.7, "k_mesh": [6, 2, 1], "crystals": ["MoB is indexed in I41/amd, with a = 3.111 Å, c = 16.931 Å, as DFT relaxed it. It started from the Crystallography Open Database's entry 9008953, which PET-MAD relaxed first."], "structure_relaxed_by_PET_MAD": {"cell_angstrom": [[-1.107, 4.259, 0.0], [-16.387, -4.259, 0.0], [0.0, 0.0, 27.183]], "elements": ["Mo", "Mo", "Mo", "Mo", "B", "B", "B", "B", "Mo", "Mo", "Mo", "Mo", "B", "B", "B", "B", "Mo", "Mo", "Mo", "Mo", "B", "B", "B", "B", "Mo", "Mo", "Mo", "Mo", "B", "B", "B", "B", "Mo", "Mo", "Mo", "Mo", "B", "B", "B", "B", "Mo", "Mo", "Mo", "Mo", "B", "B", "B", "B", "Mo", "Mo", "Mo", "Mo", "B", "B", "B", "B", "Mo", "Mo", "Mo", "Mo", "B", "B", "B", "B", "Rh", "Rh", "Rh", "Rh", "Rh", "Rh", "Rh", "Rh", "Rh", "Rh", "Rh", "Rh", "Rh", "Rh", "Rh", "Rh", "Rh", "Rh", "Rh", "Rh", "Rh", "Rh", "Rh", "Rh", "Rh", "Rh", "Rh", "Rh", "Rh", "Rh", "Rh", "Rh", "Rh", "Rh", "Rh", "Rh", "Rh", "Rh", "Rh", "Rh", "Rh", "Rh", "Rh", "Rh", "Rh", "Rh", "Rh", "Rh"], "positions_angstrom": [[-6.034, 2.976, 5.65], [-13.674, -1.283, 5.65], [-3.82, 1.282, 5.649], [-11.459, -2.976, 5.649], [-2.609, -0.66, 5.5], [-11.356, -0.66, 5.5], [-6.136, 0.658, 5.5], [-14.883, 0.658, 5.5], [-8.128, 1.3, 6.621], [-15.768, -2.958, 6.621], [-1.726, 2.958, 6.621], [-9.366, -1.301, 6.621], [-1.691, 0.676, 6.202], [-10.437, 0.676, 6.202], [-7.054, -0.676, 6.207], [-15.8, -0.676, 6.207], [-5.476, 0.832, 7.715], [-14.223, 0.832, 7.715], [-3.271, -0.833, 7.715], [-12.018, -0.833, 7.715], [-3.102, 1.463, 7.713], [-11.849, 1.463, 7.713], [-5.646, -1.463, 7.712], [-14.393, -1.463, 7.712], [-7.601, -0.839, 8.771], [-16.348, -0.839, 8.771], [-1.146, 0.839, 8.771], [-9.893, 0.839, 8.771], [-2.38, 2.791, 8.771], [-10.02, -1.468, 8.771], [-7.473, 1.468, 8.771], [-15.113, -2.791, 8.771], [-4.945, -1.292, 9.926], [-13.699, -1.29, 9.919], [-3.8, 1.29, 9.905], [-11.442, -2.97, 9.936], [-2.575, -0.665, 9.929], [-11.301, -0.666, 9.917], [-6.193, 0.658, 9.912], [-13.816, -3.595, 9.941], [-8.16, 1.301, 10.969], [-15.798, -2.954, 10.981], [-1.703, 2.972, 10.961], [-9.325, -1.31, 10.971], [-1.852, 0.654, 10.958], [-10.591, 0.647, 10.961], [-6.9, -0.657, 10.964], [-15.651, -0.645, 10.978], [-5.501, 0.842, 12.112], [-14.25, 0.837, 12.165], [-3.255, -0.844, 12.143], [-11.98, -0.85, 12.123], [-3.101, 1.467, 12.107], [-10.774, -2.812, 12.184], [-6.716, 2.801, 12.177], [-14.399, -1.469, 12.135], [-7.621, -0.828, 13.069], [-16.439, -0.843, 13.069], [-1.089, 0.841, 13.044], [-9.845, 0.809, 13.054], [-2.342, 2.792, 13.209], [-10.034, -1.556, 13.262], [-7.439, 1.535, 13.259], [-15.191, -2.8, 13.288], [-17.807, 2.063, 15.244], [-15.798, 0.432, 15.17], [-21.059, 1.282, 14.153], [-18.823, -0.579, 15.154], [-23.557, 0.654, 14.795], [-21.547, -1.132, 15.146], [-26.202, 0.02, 15.275], [-24.223, -1.81, 15.251], [-28.828, -0.648, 14.825], [-27.02, -2.429, 15.236], [-31.362, -1.326, 14.157], [-29.641, -3.157, 15.138], [-17.244, -0.493, 17.3], [-16.357, 2.002, 17.357], [-20.057, -1.196, 17.365], [-19.267, 1.276, 17.286], [-22.668, -1.894, 17.394], [-21.906, 0.607, 17.07], [-25.453, -2.63, 17.404], [-24.562, -0.121, 17.354], [-28.204, -3.358, 17.36], [-27.412, -0.864, 17.381], [-30.842, -4.042, 17.355], [-30.097, -1.558, 17.2], [-17.63, 0.974, 19.496], [-15.711, -0.8, 19.496], [-20.361, 0.264, 19.496], [-18.442, -1.51, 19.496], [-23.092, -0.446, 19.496], [-21.173, -2.22, 19.496], [-25.823, -1.155, 19.496], [-23.904, -2.93, 19.496], [-28.554, -1.865, 19.496], [-26.635, -3.64, 19.496], [-31.285, -2.575, 19.496], [-29.366, -4.349, 19.496], [-17.999, 2.394, 21.683], [-16.08, 0.619, 21.683], [-20.73, 1.684, 21.683], [-18.811, -0.091, 21.683], [-23.461, 0.974, 21.683], [-21.542, -0.8, 21.683], [-26.192, 0.264, 21.683], [-24.273, -1.51, 21.683], [-28.923, -0.446, 21.683], [-27.004, -2.22, 21.683], [-31.654, -1.155, 21.683], [-29.735, -2.93, 21.683]]}, "structure_relaxed_by_DFT": {"cell_angstrom": [[-1.107, 4.259, 0.0], [-16.387, -4.259, 0.0], [0.0, 0.0, 27.183]], "elements": ["Mo", "Mo", "Mo", "Mo", "B", "B", "B", "B", "Mo", "Mo", "Mo", "Mo", "B", "B", "B", "B", "Mo", "Mo", "Mo", "Mo", "B", "B", "B", "B", "Mo", "Mo", "Mo", "Mo", "B", "B", "B", "B", "Mo", "Mo", "Mo", "Mo", "B", "B", "B", "B", "Mo", "Mo", "Mo", "Mo", "B", "B", "B", "B", "Mo", "Mo", "Mo", "Mo", "B", "B", "B", "B", "Mo", "Mo", "Mo", "Mo", "B", "B", "B", "B", "Rh", "Rh", "Rh", "Rh", "Rh", "Rh", "Rh", "Rh", "Rh", "Rh", "Rh", "Rh", "Rh", "Rh", "Rh", "Rh", "Rh", "Rh", "Rh", "Rh", "Rh", "Rh", "Rh", "Rh", "Rh", "Rh", "Rh", "Rh", "Rh", "Rh", "Rh", "Rh", "Rh", "Rh", "Rh", "Rh", "Rh", "Rh", "Rh", "Rh", "Rh", "Rh", "Rh", "Rh", "Rh", "Rh", "Rh", "Rh"], "positions_angstrom": [[-6.034, 2.976, 5.65], [-13.674, -1.283, 5.65], [-3.82, 1.282, 5.649], [-11.459, -2.976, 5.649], [-2.609, -0.66, 5.5], [-11.356, -0.66, 5.5], [-6.136, 0.658, 5.5], [-14.883, 0.658, 5.5], [-8.128, 1.3, 6.621], [-15.768, -2.958, 6.621], [-1.726, 2.958, 6.621], [-9.366, -1.301, 6.621], [-1.691, 0.676, 6.202], [-10.437, 0.676, 6.202], [-7.054, -0.676, 6.207], [-15.8, -0.676, 6.207], [-5.476, 0.832, 7.715], [-14.223, 0.832, 7.715], [-3.271, -0.833, 7.715], [-12.018, -0.833, 7.715], [-3.102, 1.463, 7.713], [-11.849, 1.463, 7.713], [-5.646, -1.463, 7.712], [-14.393, -1.463, 7.712], [-7.601, -0.839, 8.771], [-16.348, -0.839, 8.771], [-1.146, 0.839, 8.771], [-9.893, 0.839, 8.771], [-2.38, 2.791, 8.771], [-10.02, -1.468, 8.771], [-7.473, 1.468, 8.771], [-15.113, -2.791, 8.771], [-4.95, -1.287, 9.914], [-13.695, -1.279, 9.906], [-3.81, 1.292, 9.896], [-11.444, -2.964, 9.92], [-2.576, -0.659, 9.923], [-11.3, -0.656, 9.903], [-6.198, 0.661, 9.902], [-13.821, -3.584, 9.932], [-8.162, 1.304, 10.963], [-15.806, -2.946, 10.97], [-1.706, 2.985, 10.952], [-9.328, -1.296, 10.962], [-1.854, 0.672, 10.95], [-10.585, 0.662, 10.944], [-6.91, -0.653, 10.952], [-15.654, -0.639, 10.961], [-5.534, 0.856, 12.079], [-14.262, 0.86, 12.138], [-3.249, -0.832, 12.12], [-11.958, -0.838, 12.083], [-3.106, 1.476, 12.1], [-10.779, -2.803, 12.185], [-6.718, 2.819, 12.184], [-14.412, -1.446, 12.117], [-7.63, -0.814, 13.065], [-16.445, -0.811, 13.053], [-1.103, 0.864, 13.048], [-9.851, 0.826, 13.046], [-2.363, 2.823, 13.199], [-10.066, -1.54, 13.268], [-7.42, 1.556, 13.281], [-15.19, -2.773, 13.28], [-17.802, 2.116, 15.221], [-15.827, 0.465, 15.153], [-21.084, 1.338, 14.13], [-18.802, -0.536, 15.146], [-23.583, 0.718, 14.837], [-21.548, -1.059, 15.14], [-26.209, 0.065, 15.248], [-24.242, -1.75, 15.252], [-28.827, -0.607, 14.846], [-27.024, -2.39, 15.216], [-31.365, -1.297, 14.122], [-29.664, -3.127, 15.121], [-17.225, -0.55, 17.298], [-16.365, 1.944, 17.345], [-20.027, -1.254, 17.342], [-19.219, 1.219, 17.288], [-22.653, -1.952, 17.355], [-21.891, 0.541, 17.204], [-25.437, -2.674, 17.388], [-24.568, -0.18, 17.353], [-28.184, -3.402, 17.32], [-27.379, -0.901, 17.366], [-30.842, -4.098, 17.331], [-30.084, -1.614, 17.265], [-17.615, 0.934, 19.479], [-15.696, -0.84, 19.479], [-20.346, 0.224, 19.479], [-18.427, -1.55, 19.479], [-23.077, -0.485, 19.479], [-21.158, -2.26, 19.479], [-25.808, -1.195, 19.479], [-23.89, -2.97, 19.479], [-28.54, -1.905, 19.479], [-26.621, -3.679, 19.479], [-31.271, -2.615, 19.479], [-29.352, -4.389, 19.479], [-17.984, 2.354, 21.666], [-16.065, 0.579, 21.666], [-20.715, 1.644, 21.666], [-18.796, -0.13, 21.666], [-23.446, 0.934, 21.666], [-21.528, -0.84, 21.666], [-26.178, 0.224, 21.666], [-24.259, -1.55, 21.666], [-28.909, -0.485, 21.666], [-26.99, -2.26, 21.666], [-31.64, -1.195, 21.666], [-29.721, -2.97, 21.666]]}, "notes_on_the_results": {"warnings": ["By PET-MAD's energies of known phases, these two would react, by 0.15 eV an atom. This is their contact before any new phase has grown."]}, "run_times": ["search of a film's placings with PET-MAD (112 atoms): 129 s on 16 vCPUs (AMD EPYC).", "r²SCAN+rVV10 relaxation of a slab, 5 runs (48 to 112 atoms): 52 to 874 s each on 16 vCPUs (Intel Xeon)."]}